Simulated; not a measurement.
{"formula": "Cu3CdTi4O12", "space_group": "Im-3", "property": "relaxed structure and ground state", "method": {"name": "PBE+D3", "program": "dft", "in_general": "The crystal is relaxed with density functional theory in a plane-wave PAW code, using PBE+D3, with spin. That is PBE, a GGA functional, with the D3(BJ) correction for dispersion forces. DFT starts from a learned potential's guess (PET-MAD or PET-OMat) where that lies near the starting structure, and from the starting structure too where the guess goes far. A few collinear magnetic orders are tried wherever a moment survives, and the relaxation keeps the starting symmetry unless such an order lowers it. All this is at 0 K, for perfectly ordered crystals, without zero-point energy, spin–orbit coupling or a Hubbard U."}, "values": {"volume_Å3_per_atom": 10.14, "density_g_per_cm3": 5.62, "formation_energy_eV_per_atom": -2.071, "band_gap_eV": 0.49, "least_direct_gap_eV": 0.59, "magnetic_order": "antiferromagnetic", "net_spin_moment_μB_per_formula_unit": 0.0, "largest_atomic_spin_moment_μB": 0.55}, "structure": {"cell": {"a": 7.403}, "sites": [["Cu", "6b", 0, 0.5, 0.5], ["Cd", "2a", 0, 0, 0], ["Ti", "8c", 0.25, 0.25, 0.25], ["O", "24g", 0, 0.178, 0.3048]], "relaxed_in": "PBE+D3", "starting_structure": "a measured one from the Crystallography Open Database", "before_relaxation": {"space_group": "Im-3", "cell": {"a": 7.39}, "sites": [["Cu", "6b", 0, 0.5, 0.5], ["Cd", "2a", 0, 0, 0], ["Ti", "8c", 0.25, 0.25, 0.25], ["O", "24g", 0, 0.173, 0.306]]}}, "measured": ["Measured at an unlisted temperature: a = 7.390 Å (Izvestiya Akademii Nauk SSSR, Neorganicheskie Materialy 27, 1991, 1991; COD 1536897). The relaxed volume is 0.5% larger. In the measured cell, the relaxed fractional coordinates put every atom within 0.04 Å of its measured place."], "notes_on_the_results": {"notes": ["Relaxed Cu₃CdTi₄O₁₂: space group Im-3, 20 atoms in the primitive cell, 10.14 Å³ per atom, 5.62 g/cm³", "Neighbours: Cu has 8 O (4 at 1.96 and 4 at 2.79 Å) [CuO₄ square, angles 85 to 95°; 4 more O at 3.28 Å]. Cd has 12 O at 2.61 Å [CdO₁₂ icosahedron]. Ti has 6 O at 1.97 Å [TiO₆ octahedron]. O has 2 Cu at 1.96 and 2.79 Å, 2 Ti at 1.97 Å and 1 Cd at 2.61 Å. The shortest Cu–Ti distance is 3.21 Å, Cd–Ti 3.21 Å, Cu–Cu 3.70 Å, Cu–Cd 3.70 Å and Ti–Ti 3.70 Å.", "Formation energy: −2.071 eV per atom, from fcc Cu (space group Fm-3m), hcp Cd (space group P6_3/mmc), ω-Ti (space group P6/mmm; PBE+D3 puts this form 15 meV per atom lower than hcp Ti) and O₂ molecules.", "Magnetism: antiferromagnetic, with no net moment. Spins are opposed in all of the Cu–Cu pairs at 3.70 Å and in none at 5.23 Å. The spins form alternating (111) layers, 2.1 Å apart. The moments within atomic spheres, whose radii are about 0.4 of each atom's shortest bond and so grow with it, are Cu ±0.55, O ±0.07 μB.", "This is the lowest state found from seven collinear starts. On the structure relaxed from parallel spins, rougher runs with fewer k-points give the states these energies in meV per Cu, by the share of Cu–Cu pairs that are opposed: this order (all at 3.70 Å), −15.2; 1/3 at 3.70 Å, −13.2; parallel, 0; 2/3 at 3.70 Å, +4.8. With the full k-points, and relaxed only where that promised a gain, this state lies 15.2 meV per Cu below parallel spins. This order promised next to none, so its structure is the one to which the parallel start relaxed. The list leaves out the state without moments, which lies at +113. In the list, the state at 0 is a metal.", "Band gap (PBE+D3): 0.49 eV, indirect. The least direct gap is 0.59 eV. That is in the zone of the magnetic cell, which is twice as large as the crystal's primitive cell and folds its bands."]}, "run_times": {"this_calculation": ["PBE+D3 single point, 6 runs: from 7 s (20 atoms, 5×5×5 k-mesh, light settings) to 35 s (40 atoms, 54 k-points, spin-polarised, light settings) on 4 vCPUs (Intel Xeon), summing to 89 s.", "PBE+D3 single point, 5 runs (spin-polarised): from 6 s (20 atoms, 5×5×5 k-mesh, light settings) to 29 s (40 atoms, 256 k-points) on 16 vCPUs, summing to 75 s.", "PBE+D3 relaxation (20 atoms, 6×6×6 k-mesh, spin-polarised, 5 steps): 13 s on 16 vCPUs (AMD EPYC).", "PBE+D3 single point with band energies, 3 runs (40 atoms, 256 k-points, spin-polarised): from 19 s (bands at 7 k-points) to 78 s (bands at 32 k-points) on 16 vCPUs, summing to 2.0 min.", "s-dftd3, D3 dispersion energies at several volumes (20 atoms): 1 s on 4 vCPUs (AMD EPYC).", "Together these used 61 vCPU-minutes."]}}